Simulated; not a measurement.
{"formula": "K2NaNpBr6", "space_group": "P2_1/c", "property": "magnetic ground state among collinear orders", "method": {"name": "r²SCAN+U (U = 1 eV on Np)", "program": "dft", "known_error": "Our tests don't give its error for the magnetic order of a compound of Np or Pu, and it can choose the wrong order, or give one to a crystal that really has none."}, "notes": ["The moments are spins alone, and a site's is that within a sphere whose radius is about 0.4 of its atom's shortest bond.", "The values with spin–orbit coupling rest on a further run, with no atom moved and the spins started along c. All the others leave it out. A small change in an actinide's spin doesn't show that the coupling matters little.", "The moments on neptunium are the spins alone, without the orbital moment, which opposes the spin and is usually as large or larger. The real moments on neptunium, and their order, may be quite different, or they may vanish.", "With spin–orbit coupling a gap in r²SCAN+U is usually too narrow, so it needn't be nearer the real one than the gap without."], "caution": "Some of these results are doubtful; see the notes after them.", "values": {"magnetic_order": "ferromagnetic", "kind_of_order_is_decided_in_this_method": false, "net_moment_μB_per_formula_unit": 4.0, "magnetisation_T": 0.14, "site_moments_μB": {"Np": 3.78}, "with_spin_orbit": {"sizes_of_spin_moments_μB": {"Np": 3.65}, "net_spin_moment_μB_per_formula_unit": 3.88}, "without_it_on_the_same_k_points": {"sizes_of_spin_moments_μB": {"Np": 3.78}, "net_spin_moment_μB_per_formula_unit": 4.0}, "list_of_orders": [{"order": "parallel spins", "energy_meV_per_magnetic_atom": 0}, {"order": "spins opposed in all of the Np–Np pairs at 7.60 Å and none at 7.81 Å", "energy_meV_per_magnetic_atom": 0.0}, {"order": "spins opposed in all of the Np–Np pairs at 7.60 Å and all at 7.81 Å", "energy_meV_per_magnetic_atom": 0.0}, {"order": "spins opposed in none of the Np–Np pairs at 7.60 Å and half at 7.81 Å", "energy_meV_per_magnetic_atom": 0.1}]}, "structure": {"cell": {"a": 7.598, "b": 8.188, "c": 13.31, "beta": 123.88}, "sites": [["K", "4e", 0.2165, 0.0841, 0.7484], ["Na", "2a", 0, 0, 0], ["Np", "2d", 0.5, 0, 0.5], ["Br", "4e", 0.1316, 0.1917, 0.4403], ["Br", "4e", 0.2594, 0.6983, 0.4423], ["Br", "4e", 0.3694, 0.0383, 0.2508]], "relaxed_in": "r²SCAN+U (U = 1 eV on Np)", "starting_structure": "a calculated one from the Alexandria database"}, "ground_state": {"method": "r²SCAN+U", "program": "dft", "energy_above_hull_meV_per_atom": 21}, "notes_on_the_results": {"notes": ["By their coarse meshes of k-points, the list's energies can be several meV off.", "The magnetic order is undecided, since the lowest states are too close to rank with confidence. One of them has opposed spins and no net moment, and the values are for another. The spins lie 7.6 Å or more apart and hardly couple, so they would be paramagnetic at all but the lowest temperatures.", "This is the lowest state found from six collinear starts. The list's distances and energies, per Np, are from rougher runs with fewer k-points, on the structure relaxed from parallel spins. The list leaves out further states, from +0.1 up.", "The electrons with a U may settle in several states, and this is the lowest that a search found in this cell."]}}